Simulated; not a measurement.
{"property": "XPS core-level shifts at a defect", "host": "4H-SiC", "formula": "SiC", "space_group": "P6_3mc", "defect": "an interstitial Au", "symbol": "Au_i(+1)", "charge": 1, "series": ["Core-level shifts of Au in 4H-SiC", "Core-level shifts of the host's atoms around an interstitial guest in 4H-SiC"], "method": "Every value is calculated by DFT, and not measured, in the plane-wave PAW program VASP 6.6.1. The cell has 160 sites, on a lattice from r²SCAN in our DFT code, with one mean-value k-point, a cutoff of 410 eV and the PAW files Au, C and Si_GW. The start is the lowest state of this charge in an earlier search of many sites, shapes and spins, in r²SCAN and HSE06. Its relaxation is in the meta-GGA r²SCAN, as a closed shell. That state's bonds, charges and core levels are used to choose at most three atoms, within 5.5 Å of the defect. On that structure, r²SCAN, the screened hybrid HSE06 and the GGA PBEsol give each one's binding energy as the difference of two total energies (ΔSCF), without and with a whole core hole. Its electron leaves the cell, the valence electrons relax, and the atoms and the other core electrons are held. The hole has no spin, and there is no spin–orbit coupling. Such an energy holds a constant of the PAW file, so only its shift is given, from a reference in the same supercell. Our own code aligns each cell with the perfect one by its far atoms' core levels, and takes out the potential of a charged defect's images, as Kumagai and Oba's point charges (Phys. Rev. B 89, 195205) in the crystal's calculated static permittivity. Bader charges are from critic2, with the smooth valence density summed in the whole density's basins, so they can differ from all-electron ones. The warm-ups start from neutral atoms' density, which in a charged cell draws a harmless warning from VASP's mixer (BRMIX).", "definitions": "A positive shift is to a higher binding energy. It's that between two peaks of one sample, with one Fermi level, in the limit of few defects. A defect that moves the Fermi level also moves all the peaks together, which isn't counted. A charged defect's own potential is counted, with no screening by free carriers or by a nearby defect of the other sign. The initial-state part is from the Kohn–Sham core level in the ground state, and the screening part is the rest, which is negative where the electrons screen the hole better than at the reference. The final state is the one that an SCF with a closed shell reached, and there are no satellites, widths or intensities. Few atoms lie beside a dilute defect, so a shift doesn't show that its peak could be seen. A small v is a vacancy.", "lab_check": "This method missed its lab check, whose mark was a mean miss of 25%. On 36 shifts of a host's atom with one or two known bonds changed, r²SCAN's mean miss was 0.63 eV, or 56% of the measured shifts' mean size (59% in HSE06 and 52% in PBEsol). Of the 34 that were measured at 0.3 eV or more, it gave 33 the right sign and 1 almost no shift, but it gave the smaller shift of Si–H in silicon the wrong sign. All are lines of O, C, Si, Ge or As, so no metal's line was checked, and none was measured at a lone defect in a bulk crystal. They are of the same bond at a surface, at an interface or in a film, where its strain, screening and charge differ. Our shift was too large in 13 of the 14 where our defect was charged (mostly O–H), and too small in 15 of the 22 where it was neutral. On 6 shifts between two forms of a guest, mostly in heavily doped or implanted samples, r²SCAN's mean miss was 2.55 eV (89%), with every sign right. Most of that miss is from two shifts in SiO₂ between forms of opposite charge, which it made about 2.5 times too large.", "known_error": "In our tests in r²SCAN, a cell about twice as large moved 35 shifts at 16 charged defects by a mean 0.02 eV (1.5% of their mean size) and at most 0.08, and 12 shifts at 6 neutral ones by a mean 0.04 eV (6%) and at most 0.15, at a deep defect in silicon. A cutoff of 600 eV with harder PAW files for the light elements moved 20 shifts by a mean 0.01 eV (0.7%). Like atoms' core levels in the perfect cells differ by up to 0.04 eV, and mostly by under 0.01, so a shift of under 0.1 eV means little. Searching 47 defects again, with three times the random moves, found a state that was over 0.1 eV lower at 5 of their 154 stable charges (3%), all in oxides.", "notes": ["The added Au has taken a site of Si, and the atom between the sites is the Si that it ousted.", "Au's PAW file holds its 5s and 5p shells frozen. It wasn't tested, but in our tests on gas molecules such files made W's and Pt's 4f shifts 31 and 4% larger than all-electron ΔSCF's in PySCF.", "In our tests on a few gas molecules, the frozen core of this PAW file for Si made Si 2p shifts about 10% larger than all-electron ΔSCF's in PySCF with bonds to F or Cl, and about 20% with bonds to O."], "lines": [{"line": "Au 4f", "atom": "Au2", "which": "the defect's own Au", "neighbours_in_r²SCAN": "4 C at 2.05 to 2.44 Å and 1 Si at 2.27 Å", "Bader_charge_in_r²SCAN_e": -0.23, "against": "the line of Au_Si(-3) in the same crystal", "shift_eV": {"r²SCAN": 2.85, "HSE06": 2.89, "PBEsol": 2.67}, "agreement_between_methods": "The three methods agree on the sign. They span 0.22 eV, or 8% of their mean size.", "parts_in_r²SCAN_eV": {"initial_state": 2.62, "screening": 0.23}, "alignment_and_images_included_in_r²SCAN_eV": 1.44, "reference_sites_in_r²SCAN": [{"neighbours": "4 C at 2.16 to 2.18 Å", "Bader_charge_e": -0.07}]}, {"line": "Si 2p", "atom": "Si1", "which": "part of the defect itself, on no site of Si's own or sharing one", "neighbours_in_r²SCAN": "4 C at 1.83 to 1.95 Å, 1 Au at 2.27 Å and 5 Si at 2.41 to 2.56 Å", "Bader_charge_in_r²SCAN_e": 2.75, "against": "the mean line of Si's sites in the perfect crystal", "shift_eV": {"r²SCAN": 1.75, "HSE06": 1.86, "PBEsol": 1.61}, "agreement_between_methods": "The three methods agree on the sign. They span 0.25 eV, or 14% of their mean size.", "parts_in_r²SCAN_eV": {"initial_state": 1.96, "screening": -0.21}, "alignment_and_images_included_in_r²SCAN_eV": 0.47, "reference_sites_in_r²SCAN": [{"share": 0.5, "neighbours": "4 C at 1.88 to 1.89 Å", "Bader_charge_e": 2.74, "shift_from_the_mean_eV": -0.02}, {"share": 0.5, "neighbours": "4 C at 1.89 to 1.90 Å", "Bader_charge_e": 2.73, "shift_from_the_mean_eV": 0.02}]}, {"line": "C 1s", "atom": "C7", "which": "the C whose bonds the defect changes most, or one of several such, which is on or near a site of its own, 2.1 Å from the nearest part of the defect", "neighbours_in_r²SCAN": "3 Si at 1.80 to 1.82 Å and 1 Au at 2.05 Å", "Bader_charge_in_r²SCAN_e": -2.37, "against": "the line of C on the same kind of site in the perfect crystal", "shift_eV": {"r²SCAN": -0.61, "HSE06": -0.64, "PBEsol": -0.51}, "shift_from_the_mean_line_of_all_its_sites_eV": {"r²SCAN": -0.58, "HSE06": -0.61, "PBEsol": -0.48}, "agreement_between_methods": "The three methods agree on the sign. They span 0.13 eV, or 22% of their mean size.", "parts_in_r²SCAN_eV": {"initial_state": -0.45, "screening": -0.16}, "alignment_and_images_included_in_r²SCAN_eV": 0.46, "reference_sites_in_r²SCAN": [{"share": 0.5, "neighbours": "4 Si at 1.88 to 1.90 Å", "Bader_charge_e": -2.73, "shift_from_the_mean_eV": -0.03}, {"is_this_atom's": true, "share": 0.5, "neighbours": "4 Si at 1.89 Å", "Bader_charge_e": -2.73, "shift_from_the_mean_eV": 0.03}]}], "structure_in_r²SCAN": {"shape": "One Si lies between the sites, with 4 C at 1.83 to 1.95 Å, 1 Au at 2.27 Å and 5 Si at 2.41 to 2.56 Å. One Au lies 0.35 Å from a 4-fold site of Si, with 4 C at 2.05 to 2.44 Å and 1 Si at 2.27 Å. Those two atoms are 2.27 Å apart. The site of Si that holds Au is of kind 2 of 2, which has 4 C at 1.89 to 1.90 Å in the perfect crystal.", "largest_force_eV_per_Å": 0.02, "triplet_above_the_closed_shell_at_this_structure_and_k_point_eV": 2.29, "nearest_and_most_shifted_atoms": {"columns": "atom, x, y and z (Å from the defect's middle), Bader charge (e), and initial-state shift (eV; Au 4f, C 1s and Si 2p) from its own site in the perfect crystal, or for one of the defect's own atoms from its reference", "rows": ["Si1 0.800 0.460 -0.659 +2.75 +1.96", "Au2 -0.799 -0.460 0.659 -0.23 +2.62", "C3 1.275 -1.280 -0.333 -2.68 +0.94", "C4 -0.470 1.742 -0.331 -2.68 +0.95", "C5 2.436 1.406 -0.199 -2.83 +1.77", "C6 0.975 0.563 -2.595 -2.83 +1.78", "C7 -2.366 -1.366 -0.314 -2.37 -0.45", "C8 -0.527 -0.307 2.694 -2.36 -0.36", "Si9 -0.662 1.599 -2.193 +2.76 +0.92", "Si10 0.980 2.548 0.522 +2.74 +0.87", "Si11 1.053 -1.375 -2.194 +2.76 +0.93", "Si12 2.699 -0.429 0.523 +2.74 +0.88", "Si13 2.604 1.503 -2.140 +2.73 +1.11", "Si14 -2.088 -1.208 3.024 +2.75 -0.06", "Si15 -2.139 -3.000 0.444 +2.75 -0.10", "Si16 -3.670 -0.355 0.442 +2.75 -0.09", "Si17 4.071 2.350 0.471 +2.70 +0.95", "Si18 0.982 0.565 -4.611 +2.70 +0.99"]}, "references": {"Au_Si(-3)": "One Au lies on a 4-fold site of Si, with 4 C at 2.16 to 2.18 Å. The site of Si that holds Au is of kind 2 of 2, which has 4 C at 1.89 to 1.90 Å in the perfect crystal."}, "primitive_cell_Å": ["3.0779 0.0000 0.0000", "-1.5390 2.6655 0.0000", "0.0000 0.0000 10.0772"], "supercell_matrix": [[0, 4, 0], [2, -1, -1], [-5, -2, 0]], "nearest_image_Å": 12.3}, "run_times": ["r²SCAN relaxation in VASP, with core levels and a triplet's single point, 2 runs (160 to 161 atoms): 400 to 604 s each on 16 vCPUs (AMD EPYC).", "r²SCAN relaxation of the perfect cell in VASP, with core levels and Bader charges (160 atoms): 369 s on 16 vCPUs (AMD EPYC).", "r²SCAN single point in VASP, and its Bader charges in critic2, 3 runs (160 to 161 atoms): 173 to 228 s each on 16 vCPUs (AMD EPYC, Intel Xeon).", "r²SCAN single points without a core hole and with each, in VASP, from a semilocal warm-up, 4 runs (160 to 161 atoms): 171 to 1,004 s each on 16 vCPUs (AMD EPYC, Intel Xeon).", "HSE06 single point without a core hole, in VASP, from a semilocal warm-up, 3 runs (160 to 161 atoms): 445 to 676 s each on 16 vCPUs (AMD EPYC).", "HSE06 single point with a core hole, in VASP, from a semilocal warm-up, 8 runs (160 to 161 atoms): 397 to 755 s each on 16 vCPUs (AMD EPYC, Intel Xeon).", "PBEsol single points without a core hole and with each, in VASP, from a semilocal warm-up, 4 runs (160 to 161 atoms): 191 to 492 s each on 16 vCPUs (AMD EPYC, Intel Xeon).", "PBEsol single point without a core hole, in VASP, from a semilocal warm-up (160 atoms): 72 s on 16 vCPUs (AMD EPYC)."]}